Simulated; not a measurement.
{"formula": "LuFe6Sn6", "space_group": "P6/mmm", "property": "plasma frequency and Fermi velocity", "method": {"name": "r²SCAN", "program": "The DFT code and BoltzTraP2 26.3.1", "known_error": "In our tests on 28 metals, its plasma frequencies missed the measured ones by 13% in the median and were mostly too high, most of all in the magnets Fe and FeSn, at 1.7 and 2.6 times the measured."}, "notes": ["BoltzTraP2 interpolated the bands from 95 irreducible k-points. The sums over the Fermi surface are at 300 K, without spin–orbit coupling. The plasma frequency is Drude's, unscreened. All electrons are taken to have one mean free path λ, which isn't calculated. Correlations that make electrons heavier are left out.", "These are the figures of the magnetic order that is given, and can change much with that order.", "The remaining notes are on the crystal's structure and ground state.", "r²SCAN puts the magnetic metals Cr, Fe and Co too low in energy beside many of their compounds, so one that has been made can seem unstable, most of all where that element is among its competing phases. r²SCAN puts grey tin, the reference for Sn, about 0.1 eV per atom too far below white tin, the metal (against the real difference in Mehl et al., arXiv:2010.07168). So a metal's formation energy can be about 0.1 eV too high for each Sn atom, as our fit to measured intermetallics also finds, with a wide scatter. That changes its energy above the hull only where elemental Sn is a competing phase.", "r²SCAN can give a metal moments that are too large, or that the real one lacks, and can choose the wrong order."], "structure": {"cell": {"a": 5.395, "c": 8.932}, "sites": [["Lu", "1a", 0, 0, 0], ["Fe", "6i", 0.5, 0, 0.2468], ["Sn", "2c", "1/3", "2/3", 0], ["Sn", "2d", "1/3", "2/3", 0.5], ["Sn", "2e", 0, 0, 0.3347]], "relaxed_in": "r²SCAN", "starting_structure": "a calculated one from the Materials Project"}, "values": {"plasma_frequency_eV": 2.47, "rms_fermi_velocity_1e5_m_per_s": 3.1, "resistivity_times_mean_free_path_1e-16_ohm_m2": 26.9, "lowest_plasma_frequency_eV": 2.3, "highest_plasma_frequency_eV": 2.77, "resistivity_times_mean_free_path_along_best_axis_1e-16_ohm_m2": 25.1, "resistivity_times_mean_free_path_along_worst_axis_1e-16_ohm_m2": 27.9}, "ground_state": {"method": "r²SCAN", "program": "dft", "energy_above_hull_meV_per_atom": 59, "magnetic_order": "antiferromagnetic"}, "notes_on_the_results": {"notes": ["The plasma frequency is 2.30 eV in the ab plane and 2.77 along c, with a root mean square of 2.47. On their own k-mesh, these sums have 0.42 states per eV and atom at the Fermi level.", "The resistivity times λ is 27.9 × 10⁻¹⁶ Ω m² in the ab plane and 25.1 along c, with a harmonic mean of 26.9."]}, "run_times": {"this_property": ["r²SCAN single point with band energies, 3 runs (13 atoms, 486 k-points, spin-polarised): from 43 s (bands at 48 k-points) to 1.7 min (bands at 320 k-points) on 16 vCPUs (AMD EPYC), summing to 3.4 min.", "BoltzTraP2, band interpolation and Boltzmann transport, 2 runs (13 atoms, 12 bands): 4 s (48 irreducible k-points) and 4 s (95 irreducible k-points) on 4 vCPUs (AMD EPYC).", "Together these used 55 vCPU-minutes."]}}